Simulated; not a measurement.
{"title": "Sc dissolved in Cu", "series": ["Guests in Cu, on the host's site", "Sc in elemental metals, on the host's site"], "method": "Plane-wave PAW DFT in our DFT code, in a neutral periodic cell of the ideal crystal, of fixed size, at 0 K, with no zero-point energy or spin–orbit coupling. The learned potential PET-MAD-S 1.6 proposed starting structures, and gives none of the values. r²SCAN relaxed them with quicker settings: a 2×2×2 k-mesh, a smearing of 0.2 eV, coarser grids, larger cores for a host's late metals, and plane waves that fade out around 390 eV. r²SCAN's energies are single points at those structures, on a 6×6×6 mesh (interpolated from a coarser one) with that cutoff at 450 eV and a search for lower electronic and magnetic states, and are extrapolated from a smearing of 0.1 eV to none. PBEsol, RPBE and optB86b-vdW gave single points on the coarse mesh, with spin only where r²SCAN has moments and with those structures stretched to each one's own lattice, and take r²SCAN's correction for the mesh.", "definitions": "A solution energy is that of putting one guest atom in the crystal, and is positive where that costs energy. The guest comes from hexagonal close-packed Sc. A removed host atom joins the host. A relaxation volume is by how much the defect would swell a free crystal, from the cell's pressure. The strain energy is roughly what that swelling would take off the solution energy, and hasn't been taken off. A route's highest saddle includes the making of any vacancy, and so is its activation energy in equilibrium, along its easiest direction. Routes and sites that aren't listed aren't compared, and may be lower.", "known_errors": "These solution energies haven't been checked against measurements. In metals, solutes' activation energies by vacancies were on average 6% off the measured ones, and their differences 74%. That misses our mark for the differences. In tests, a final mesh 1.6 times as dense moved 9 solution energies by 0.03 eV on average (0.9% of their size, and 0.06 eV at most). Cells of twice the size moved 15 solution energies by 0.05 eV on average (1.4% of their size, and 0.19 eV at most). VASP in our DFT code's place moved 9 solution energies by 0.01 eV on average (0.3% of their size, and 0.03 eV at most).", "host": {"name": "Cu", "structure": "face-centred cubic", "space_group": "Fm-3m (225)", "r²SCAN lattice constants, Å": [3.576, 3.576, 3.576], "r²SCAN bulk modulus, GPa": 162, "supercell": "108 sites, at least 10.73 Å from their images"}, "sites": {"on the Cu site": {"solution energy, eV": {"r²SCAN": -0.18, "PBEsol": -0.19, "RPBE": -0.22, "optB86b-vdW": -0.31}, "agreement": "r²SCAN, PBEsol, RPBE and optB86b-vdW put it from -0.31 to -0.18 eV, a spread of 72% of r²SCAN's value.", "in r²SCAN": {"guest's nearest atoms' distances, Å": {"Cu": [2.61, 2.61, 2.61, 2.62, 2.62, 2.62, 2.62, 2.62, 2.62, 2.62, 2.62, 2.62]}, "guest's Bader charge, e": 1.52, "guest's Bader volume, Å³": 9.5, "guest's moment, μB": 0.0, "relaxation volume, Å³": 9.4, "those distances in the perfect crystal, Å": {"Cu": [2.53, 2.53, 2.53, 2.53, 2.53, 2.53, 2.53, 2.53, 2.53, 2.53, 2.53, 2.53]}, "guest's distance from the site, Å": 0.0, "largest move of a host atom, Å": 0.09, "strain energy of the fixed cell, eV": 0.04, "atoms around the guest (x y z from it, Å)": "Cu -1.85 0.00 -1.85; Cu -1.85 0.00 1.85; Cu -1.85 -1.85 0.00; Cu 1.85 1.85 0.00; Cu 0.00 -1.85 1.85; Cu -1.85 1.85 0.00; Cu 1.85 -1.85 0.00; Cu 1.85 0.00 -1.85; Cu 1.85 0.00 1.85; Cu 0.00 -1.85 -1.85; Cu 0.00 1.85 -1.85; Cu 0.00 1.85 1.85"}}}, "compared": {"each route's highest saddle over the guest on its lowest site, eV": {"by vacancies": {"r²SCAN": 1.61, "PBEsol": 1.71, "RPBE": 1.36, "optB86b-vdW": 1.56}}}, "run_times": ["r²SCAN relaxation of the perfect supercell, in our DFT code (108 atoms): 44 s on 16 vCPUs (AMD EPYC).", "r²SCAN single points at the full cutoff, on the fine mesh with a search for lower electronic states, and on the coarse mesh, in our DFT code (108 atoms): 1,082 s on 16 vCPUs (AMD EPYC).", "single points in PBEsol, RPBE, optB86b-vdW, in our DFT code (108 atoms): 160 s on 8 vCPUs (AMD EPYC).", "relaxations of a reference crystal or molecule in each functional, in our DFT code, 4 runs (1 to 2 atoms): 7 to 20 s each on 8 vCPUs (AMD EPYC).", "a search for single sites' forms with the learned potential PET-MAD-S 1.6, which only proposes structures (108 atoms): 57 s on 4 vCPUs (Intel Xeon).", "r²SCAN relaxations of one site, in our DFT code (108 atoms): 74 s on 8 vCPUs (AMD EPYC 9755).", "r²SCAN single points at the full cutoff, on the fine mesh with a search for lower electronic states, and on the coarse mesh, in our DFT code (108 atoms): 38 s on one H100.", "single points in PBEsol, RPBE, optB86b-vdW, in our DFT code (108 atoms): 15 s on one H100."]}